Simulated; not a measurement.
{"material": "amorphous Sr₀.₈Si₀.₂O₁.₂ on InP", "family": "amorphous insulators on silicon, germanium and other cubic channels", "design": {"channel": "InP", "host": "Sr", "guest": "Si", "share": 0.2, "nitrogen": 0}, "what": "one periodic stack of amorphous Sr₀.₈Si₀.₂O₁.₂ and InP(001), with two interfaces", "formula": "In48Sr52O90P40Si13", "method": "A stack is periodic, with two abrupt interfaces on InP(001), and has no native oxide, interlayer, hydrogen or fixed charge. Both of the channel's faces end in In. The insulator has just enough extra anions to take the electrons of the faces' cut bonds. The insulator was melted and quenched between the faces by the learned potential PET-MAD, with every mass set to 25 u, under restraints that keep the channel whole, its back bonds free of anions, the anions apart and the film unpolarised. Then r²SCAN relaxed it for up to about eight steps at one k-point, with the channel's inner planes held, and lined up the two sides by the potentials at their atoms. The insulator's edges are medians over 6 cells of the glass alone, which PET-MAD quenched and r²SCAN relaxed. They are from PBE0 with 1/ε∞ of exact exchange, in one snapshot of PET-MAD's zero-point and 300 K vibrations. The channel's edges are HSE06's at r²SCAN's lattice, with the valence edge raised as spin–orbit coupling raises r²SCAN's. The code is our DFT code, but for the channel's lattice and spin–orbit shift and the glass's ε∞, which are VASP's.", "check_against_measurements": {"summary": "This method failed its check, against internal photoemission from one group on 12 channels and photoemission from seven groups on silicon. Between channels, a change in the insulator's conduction edge over the channel's valence edge was 0.68 eV off (root mean square), where 0.5 was allowed and predicting no change gives 0.70. A change of insulator was 0.69 eV off for electrons, against 0.64, and 0.87 for holes, against 0.92. Without silica, both were about twice as far off as predicting no change. Against internal photoemission, the conduction edges of insulators other than silica lay 0.5 eV too low on silicon, on average, and 0.5 eV too high on germanium. Barriers for holes were 0.7 eV too high on average, and Al₂O₃'s and HfO₂'s on silicon 0.9 to 2.3 eV too high. Nine of the alloy channels weren't compared, SiGe among them. The channel's gap, which the barrier for electrons subtracts, is unchecked, as are the density, the permittivity and the bonds.", "properties": {}}, "caveats": ["The potential feels no long-range field, and it sets where the ions near the interface end up, and so the interface's dipole. Melting eight pairs again in r²SCAN moved their mean barriers by up to 0.7 eV, and the standard errors leave that out.", "A stack has a gap if r²SCAN gives it over 0.3 eV at its one k-point. The others are averaged in, and the mean is unsound if they are the majority.", "By our own rule, a cell is partly crystallised if its cations' strongest Bragg peak is over half a perfect crystal's. Glassy ones have 0.15 to 0.4 of it, and some lie between.", "The hybrid's gaps of these glasses can miss those of real films by about 2 eV either way. Silica's is 9.9 eV against a measured 8.9 (Afanas'ev and Stesmans, 2000)."], "this_stack": {"electron_barrier_ev": 2.035, "hole_barrier_ev": 1.724, "r2scan_gap_at_one_k_point_ev": 1.687}, "mean_of_all_stacks": {"electron_barrier_ev": 2.122, "hole_barrier_ev": 1.636, "percent_with_a_gap": 100.0}, "partly_crystallised": false, "strongest_bragg_peak_of_the_cations": 0.174, "mean_atom_of_the_channel_faces": {"bonds_to_insulator_anions": 2.188, "bonds_to_insulator_cations": 0.0, "bonds_along_the_face": 0.0, "share_with_under_four_bonds": 0.0}, "largest_force_left_ev_angstrom": 0.215, "quench_ps": 13.8, "structure_from_learned_potential": {"lattice_angstrom": [[11.81, 0.0, 0.0], [0.0, 11.81, 0.0], [0.0, 0.0, 37.799]], "sites_fractional": [["In", 0.0514, 0.0569, 0.3999], ["In", 0.2745, 0.2645, 0.3825], ["In", 0.9893, 0.4942, 0.4025], ["In", 0.2255, 0.7275, 0.3841], ["In", 0.5331, 0.0393, 0.3875], ["In", 0.7624, 0.2686, 0.3785], ["In", 0.471, 0.5085, 0.4059], ["In", 0.739, 0.7188, 0.3916], ["P", 0.1228, 0.3841, 0.3544], ["P", 0.3861, 0.1246, 0.3476], ["P", 0.1158, 0.8877, 0.3545], ["P", 0.3817, 0.6233, 0.3529], ["P", 0.6126, 0.3955, 0.354], ["P", 0.8934, 0.1203, 0.3534], ["P", 0.6286, 0.8734, 0.3543], ["P", 0.881, 0.6171, 0.3538], ["In", 0.0075, 0.2556, 0.3132], ["In", 0.2479, 0.9968, 0.3125], ["In", 0.9971, 0.7522, 0.3139], ["In", 0.2496, 0.5007, 0.3133], ["In", 0.5096, 0.2614, 0.3118], ["In", 0.7565, 0.9997, 0.3136], ["In", 0.502, 0.7523, 0.3126], ["In", 0.7495, 0.5023, 0.3133], ["P", 0.125, 0.125, 0.2734], ["P", 0.375, 0.375, 0.2734], ["P", 0.125, 0.625, 0.2734], ["P", 0.375, 0.875, 0.2734], ["P", 0.625, 0.125, 0.2734], ["P", 0.875, 0.375, 0.2734], ["P", 0.625, 0.625, 0.2734], ["P", 0.875, 0.875, 0.2734], ["In", 0.0, 0.0, 0.2343], ["In", 0.25, 0.25, 0.2343], ["In", 0.0, 0.5, 0.2343], ["In", 0.25, 0.75, 0.2343], ["In", 0.5, 0.0, 0.2343], ["In", 0.75, 0.25, 0.2343], ["In", 0.5, 0.5, 0.2343], ["In", 0.75, 0.75, 0.2343], ["P", 0.125, 0.375, 0.1953], ["P", 0.375, 0.125, 0.1953], ["P", 0.125, 0.875, 0.1953], ["P", 0.375, 0.625, 0.1953], ["P", 0.625, 0.375, 0.1953], ["P", 0.875, 0.125, 0.1953], ["P", 0.625, 0.875, 0.1953], ["P", 0.875, 0.625, 0.1953], ["In", 0.0, 0.25, 0.1562], ["In", 0.25, 0.0, 0.1562], ["In", 0.0, 0.75, 0.1562], ["In", 0.25, 0.5, 0.1562], ["In", 0.5, 0.25, 0.1562], ["In", 0.75, 0.0, 0.1562], ["In", 0.5, 0.75, 0.1562], ["In", 0.75, 0.5, 0.1562], ["P", 0.125, 0.125, 0.1172], ["P", 0.375, 0.375, 0.1172], ["P", 0.125, 0.625, 0.1172], ["P", 0.375, 0.875, 0.1172], ["P", 0.625, 0.125, 0.1172], ["P", 0.875, 0.375, 0.1172], ["P", 0.625, 0.625, 0.1172], ["P", 0.875, 0.875, 0.1172], ["In", 0.0044, 0.0002, 0.0757], ["In", 0.2473, 0.2505, 0.0776], ["In", 0.001, 0.5004, 0.079], ["In", 0.2539, 0.754, 0.0763], ["In", 0.5011, 0.9985, 0.0773], ["In", 0.7624, 0.2364, 0.0772], ["In", 0.5044, 0.4977, 0.0796], ["In", 0.7536, 0.7479, 0.0792], ["P", 0.1325, 0.3919, 0.0392], ["P", 0.3676, 0.1208, 0.0383], ["P", 0.1391, 0.8845, 0.033], ["P", 0.398, 0.6362, 0.0408], ["P", 0.6383, 0.3748, 0.0418], ["P", 0.8964, 0.1343, 0.0334], ["P", 0.6422, 0.8762, 0.038], ["P", 0.8845, 0.6282, 0.0392], ["In", 0.0308, 0.323, 0.984], ["In", 0.2162, 0.0507, 0.9896], ["In", 0.0139, 0.7455, 0.9994], ["In", 0.2822, 0.5042, 0.0048], ["In", 0.4822, 0.2767, 0.009], ["In", 0.8114, 0.9589, 0.0027], ["In", 0.5509, 0.7231, 0.9995], ["In", 0.7578, 0.5041, 0.0019], ["Sr", 0.9932, 0.5656, 0.5169], ["O", 0.3076, 0.8925, 0.5077], ["Sr", 0.1971, 0.9456, 0.7991], ["Sr", 0.9249, 0.9513, 0.6052], ["O", 0.6019, 0.9988, 0.9003], ["Si", 0.1437, 0.5683, 0.9375], ["Sr", 0.806, 0.0156, 0.7109], ["O", 0.4189, 0.734, 0.6717], ["Si", 0.5934, 0.5579, 0.7591], ["Sr", 0.5164, 0.9632, 0.5027], ["O", 0.8891, 0.3265, 0.5244], ["Sr", 0.4678, 0.6236, 0.9224], ["O", 0.7861, 0.6117, 0.5228], ["Sr", 0.0969, 0.892, 0.7123], ["Sr", 0.6367, 0.6833, 0.6819], ["O", 0.6718, 0.598, 0.6057], ["O", 0.3834, 0.3538, 0.4177], ["O", 0.4714, 0.4355, 0.6611], ["Si", 0.2363, 0.5106, 0.5571], ["O", 0.6101, 0.5937, 0.7998], ["O", 0.6774, 0.09, 0.4886], ["O", 0.0287, 0.8446, 0.8416], ["O", 0.1088, 0.9352, 0.58], ["O", 0.9928, 0.01, 0.6668], ["O", 0.18, 0.1647, 0.4193], ["Sr", 0.7303, 0.4355, 0.5513], ["Sr", 0.7386, 0.7805, 0.7659], ["O", 0.8542, 0.92, 0.5431], ["O", 0.8629, 0.3937, 0.9709], ["Sr", 0.0051, 0.3215, 0.5786], ["O", 0.1013, 0.1514, 0.8058], ["O", 0.1445, 0.5769, 0.8939], ["O", 0.816, 0.8313, 0.822], ["O", 0.847, 0.4082, 0.8668], ["Sr", 0.7234, 0.7518, 0.5655], ["O", 0.5415, 0.424, 0.7577], ["O", 0.6391, 0.3144, 0.8095], ["O", 0.0336, 0.3383, 0.7027], ["Si", 0.3334, 0.0555, 0.7095], ["O", 0.5015, 0.6329, 0.7381], ["Si", 0.3275, 0.8252, 0.6562], ["Sr", 0.807, 0.7922, 0.4928], ["O", 0.3296, 0.1656, 0.6842], ["O", 0.0235, 0.5625, 0.713], ["O", 0.6887, 0.8516, 0.7088], ["O", 0.44, 0.2426, 0.7823], ["Sr", 0.5462, 0.228, 0.4579], ["Sr", 0.1285, 0.6248, 0.7745], ["Sr", 0.7372, 0.225, 0.9698], ["Sr", 0.4317, 0.6922, 0.8172], ["O", 0.1649, 0.3896, 0.8517], ["Sr", 0.4696, 0.7814, 0.423], ["O", 0.6179, 0.6248, 0.4191], ["Sr", 0.275, 0.8265, 0.5669], ["O", 0.1807, 0.4805, 0.6686], ["Sr", 0.9838, 0.2956, 0.8358], ["Sr", 0.589, 0.5973, 0.485], ["Sr", 0.4419, 0.3302, 0.5358], ["Sr", 0.183, 0.0353, 0.6308], ["Sr", 0.258, 0.6922, 0.4832], ["O", 0.2197, 0.4703, 0.5155], ["Sr", 0.4447, 0.8313, 0.7348], ["O", 0.9438, 0.5456, 0.4539], ["O", 0.8048, 0.8206, 0.4308], ["O", 0.4477, 0.4223, 0.8241], ["O", 0.0503, 0.6668, 0.9493], ["Sr", 0.5111, 0.9969, 0.9685], ["O", 0.7397, 0.2526, 0.6859], ["O", 0.1341, 0.1899, 0.968], ["O", 0.3142, 0.6261, 0.558], ["O", 0.3202, 0.0351, 0.9454], ["O", 0.2001, 0.4435, 0.7375], ["Sr", 0.2828, 0.3227, 0.6406], ["O", 0.7771, 0.5396, 0.6634], ["Sr", 0.8146, 0.396, 0.4689], ["Sr", 0.843, 0.4297, 0.7156], ["O", 0.4124, 0.598, 0.4514], ["Si", 0.9247, 0.7539, 0.8351], ["O", 0.1229, 0.2242, 0.622], ["O", 0.5376, 0.203, 0.9633], ["O", 0.4858, 0.7991, 0.9562], ["O", 0.0515, 0.7493, 0.4972], ["O", 0.3707, 0.3773, 0.9821], ["O", 0.8045, 0.1757, 0.8246], ["O", 0.2463, 0.7867, 0.7612], ["Sr", 0.6614, 0.3624, 0.6388], ["Sr", 0.9825, 0.8385, 0.9102], ["O", 0.2357, 0.5967, 0.8287], ["O", 0.453, 0.045, 0.7305], ["O", 0.002, 0.9893, 0.4482], ["O", 0.423, 0.2811, 0.8775], ["Sr", 0.8019, 0.132, 0.5379], ["O", 0.308, 0.4153, 0.5797], ["Sr", 0.054, 0.9344, 0.5189], ["Sr", 0.359, 0.5453, 0.701], ["Sr", 0.7921, 0.5169, 0.8171], ["O", 0.5637, 0.4596, 0.8851], ["Sr", 0.2893, 0.218, 0.8306], ["O", 0.5663, 0.3691, 0.5821], ["O", 0.9184, 0.8624, 0.9729], ["O", 0.4804, 0.7546, 0.874], ["Sr", 0.4038, 0.9344, 0.8897], ["O", 0.1983, 0.7753, 0.6556], ["O", 0.8822, 0.6954, 0.8731], ["Sr", 0.4664, 0.5351, 0.6046], ["O", 0.6439, 0.5978, 0.973], ["O", 0.6964, 0.1567, 0.7621], ["Sr", 0.5201, 0.0423, 0.7949], ["O", 0.2691, 0.8169, 0.4297], ["O", 0.8398, 0.3415, 0.7791], ["O", 0.7142, 0.5706, 0.7397], ["O", 0.6564, 0.1514, 0.4067], ["O", 0.3619, 0.886, 0.6197], ["Si", 0.5133, 0.3499, 0.7937], ["O", 0.9383, 0.941, 0.7515], ["O", 0.6089, 0.7898, 0.5104], ["Sr", 0.9206, 0.0078, 0.8098], ["O", 0.2644, 0.5903, 0.956], ["O", 0.7705, 0.1579, 0.912], ["O", 0.3695, 0.1989, 0.4896], ["Sr", 0.5544, 0.2287, 0.7168], ["Sr", 0.9051, 0.5204, 0.9126], ["Sr", 0.011, 0.7649, 0.4354], ["O", 0.0897, 0.4447, 0.946], ["O", 0.9445, 0.6548, 0.8056], ["O", 0.4827, 0.9841, 0.4375], ["O", 0.858, 0.4617, 0.6041], ["Si", 0.4495, 0.412, 0.8683], ["O", 0.1249, 0.6146, 0.4106], ["Sr", 0.6856, 0.2868, 0.8742], ["O", 0.874, 0.6907, 0.6161], ["Si", 0.8015, 0.5744, 0.6223], ["Sr", 0.2827, 0.011, 0.4556], ["Si", 0.7515, 0.2418, 0.7908], ["O", 0.876, 0.3486, 0.4114], ["O", 0.8751, 0.1555, 0.5966], ["O", 0.5519, 0.8485, 0.7902], ["Si", 0.7294, 0.0275, 0.9158], ["O", 0.1107, 0.5298, 0.5748], ["O", 0.3494, 0.0214, 0.8339], ["Sr", 0.073, 0.6241, 0.6342], ["Sr", 0.7857, 0.0254, 0.4384], ["Si", 0.1074, 0.4571, 0.7051], ["O", 0.3435, 0.4932, 0.8812], ["Sr", 0.2433, 0.3346, 0.4657], ["Sr", 0.9451, 0.206, 0.6553], ["O", 0.816, 0.9383, 0.8986], ["O", 0.7169, 0.0158, 0.9598], ["Sr", 0.1434, 0.2309, 0.7467], ["O", 0.2257, 0.0497, 0.7367], ["Sr", 0.6754, 0.8168, 0.8681], ["Sr", 0.3319, 0.246, 0.9355], ["O", 0.3147, 0.9347, 0.6861], ["O", 0.608, 0.3936, 0.4949], ["Si", 0.2169, 0.5127, 0.8612]]}, "structure_after_r2scan": {"lattice_angstrom": [[11.81, 0.0, 0.0], [0.0, 11.81, 0.0], [0.0, 0.0, 37.799]], "sites_fractional": [["In", 0.0405, 0.0488, 0.3991], ["In", 0.2659, 0.2548, 0.3812], ["In", 0.9701, 0.4929, 0.4037], ["In", 0.214, 0.7141, 0.3849], ["In", 0.5267, 0.0296, 0.3881], ["In", 0.756, 0.2613, 0.3803], ["In", 0.4599, 0.4982, 0.4051], ["In", 0.7254, 0.7084, 0.3928], ["P", 0.1157, 0.3819, 0.3553], ["P", 0.3832, 0.1185, 0.3472], ["P", 0.112, 0.8809, 0.3546], ["P", 0.3746, 0.618, 0.3527], ["P", 0.6086, 0.39, 0.3546], ["P", 0.8878, 0.1178, 0.3529], ["P", 0.6233, 0.8665, 0.3543], ["P", 0.8726, 0.6151, 0.3539], ["In", 0.0046, 0.2529, 0.3134], ["In", 0.2439, 0.9917, 0.3127], ["In", 0.9932, 0.7491, 0.3141], ["In", 0.2441, 0.495, 0.3134], ["In", 0.5059, 0.257, 0.3121], ["In", 0.7517, 0.9951, 0.3141], ["In", 0.4968, 0.7482, 0.3128], ["In", 0.7449, 0.4975, 0.3135], ["P", 0.125, 0.125, 0.2734], ["P", 0.375, 0.375, 0.2734], ["P", 0.125, 0.625, 0.2734], ["P", 0.375, 0.875, 0.2734], ["P", 0.625, 0.125, 0.2734], ["P", 0.875, 0.375, 0.2734], ["P", 0.625, 0.625, 0.2734], ["P", 0.875, 0.875, 0.2734], ["In", 0.0, 0.0, 0.2343], ["In", 0.25, 0.25, 0.2343], ["In", 0.0, 0.5, 0.2343], ["In", 0.25, 0.75, 0.2343], ["In", 0.5, 0.0, 0.2343], ["In", 0.75, 0.25, 0.2343], ["In", 0.5, 0.5, 0.2343], ["In", 0.75, 0.75, 0.2343], ["P", 0.125, 0.375, 0.1953], ["P", 0.375, 0.125, 0.1953], ["P", 0.125, 0.875, 0.1953], ["P", 0.375, 0.625, 0.1953], ["P", 0.625, 0.375, 0.1953], ["P", 0.875, 0.125, 0.1953], ["P", 0.625, 0.875, 0.1953], ["P", 0.875, 0.625, 0.1953], ["In", 0.0, 0.25, 0.1562], ["In", 0.25, 0.0, 0.1562], ["In", 0.0, 0.75, 0.1562], ["In", 0.25, 0.5, 0.1562], ["In", 0.5, 0.25, 0.1562], ["In", 0.75, 0.0, 0.1562], ["In", 0.5, 0.75, 0.1562], ["In", 0.75, 0.5, 0.1562], ["P", 0.125, 0.125, 0.1172], ["P", 0.375, 0.375, 0.1172], ["P", 0.125, 0.625, 0.1172], ["P", 0.375, 0.875, 0.1172], ["P", 0.625, 0.125, 0.1172], ["P", 0.875, 0.375, 0.1172], ["P", 0.625, 0.625, 0.1172], ["P", 0.875, 0.875, 0.1172], ["In", 0.0021, 0.0004, 0.0752], ["In", 0.249, 0.2496, 0.0775], ["In", 0.9995, 0.5013, 0.0794], ["In", 0.2534, 0.7532, 0.0761], ["In", 0.499, 0.0007, 0.0768], ["In", 0.7588, 0.2384, 0.0767], ["In", 0.5021, 0.4993, 0.0789], ["In", 0.7505, 0.7495, 0.0788], ["P", 0.1308, 0.3899, 0.0401], ["P", 0.3669, 0.1223, 0.0365], ["P", 0.1338, 0.8804, 0.0327], ["P", 0.3946, 0.6358, 0.0393], ["P", 0.6308, 0.3728, 0.041], ["P", 0.8894, 0.1314, 0.0323], ["P", 0.6349, 0.8747, 0.0371], ["P", 0.876, 0.6236, 0.0396], ["In", 0.0182, 0.3149, 0.988], ["In", 0.209, 0.0459, 0.9906], ["In", 0.0018, 0.7425, 0.0001], ["In", 0.2778, 0.5004, 0.0041], ["In", 0.4823, 0.2763, 0.0037], ["In", 0.8005, 0.9549, 0.0005], ["In", 0.5431, 0.7257, 0.9962], ["In", 0.7486, 0.5011, 0.0009], ["Sr", 0.976, 0.5495, 0.5165], ["O", 0.2915, 0.8736, 0.5081], ["Sr", 0.1696, 0.9205, 0.8009], ["Sr", 0.8974, 0.934, 0.6028], ["O", 0.581, 0.0003, 0.8976], ["Si", 0.1245, 0.557, 0.94], ["Sr", 0.7382, 0.0108, 0.7132], ["O", 0.3801, 0.7072, 0.6725], ["Si", 0.5604, 0.5394, 0.7602], ["Sr", 0.4991, 0.9423, 0.5025], ["O", 0.8633, 0.3116, 0.5231], ["Sr", 0.443, 0.6152, 0.9214], ["O", 0.7612, 0.5799, 0.521], ["Sr", 0.0392, 0.8797, 0.7099], ["Sr", 0.5965, 0.6577, 0.6834], ["O", 0.6406, 0.5697, 0.6025], ["O", 0.375, 0.3423, 0.4169], ["O", 0.4374, 0.4041, 0.6632], ["Si", 0.2112, 0.4905, 0.5562], ["O", 0.5759, 0.5768, 0.8006], ["O", 0.6514, 0.0764, 0.4895], ["O", 0.0031, 0.8167, 0.8382], ["O", 0.0812, 0.917, 0.5785], ["O", 0.9672, 0.9878, 0.6625], ["O", 0.1701, 0.1554, 0.4177], ["Sr", 0.7012, 0.4088, 0.5521], ["Sr", 0.7182, 0.7621, 0.7639], ["O", 0.8314, 0.897, 0.5397], ["O", 0.8562, 0.3882, 0.9714], ["Sr", 0.9775, 0.3054, 0.5789], ["O", 0.0637, 0.1312, 0.8067], ["O", 0.1123, 0.5633, 0.8962], ["O", 0.7902, 0.801, 0.8211], ["O", 0.8029, 0.3803, 0.8696], ["Sr", 0.705, 0.7252, 0.564], ["O", 0.5072, 0.405, 0.7592], ["O", 0.5868, 0.2852, 0.8125], ["O", 0.0009, 0.3115, 0.7049], ["Si", 0.2901, 0.0294, 0.7114], ["O", 0.4676, 0.6123, 0.7387], ["Si", 0.2861, 0.7988, 0.659], ["Sr", 0.7855, 0.7566, 0.4895], ["O", 0.2859, 0.1417, 0.6865], ["O", 0.9812, 0.5371, 0.7071], ["O", 0.6321, 0.8329, 0.7103], ["O", 0.3852, 0.2332, 0.7818], ["Sr", 0.5246, 0.2117, 0.4577], ["Sr", 0.104, 0.6041, 0.7771], ["Sr", 0.7443, 0.2134, 0.9651], ["Sr", 0.3885, 0.6739, 0.8161], ["O", 0.1158, 0.3677, 0.8576], ["Sr", 0.4564, 0.7708, 0.4235], ["O", 0.606, 0.6141, 0.4214], ["Sr", 0.2437, 0.7992, 0.5663], ["O", 0.1483, 0.451, 0.6688], ["Sr", 0.9339, 0.2625, 0.8393], ["Sr", 0.551, 0.5777, 0.4885], ["Sr", 0.4131, 0.2993, 0.5369], ["Sr", 0.1538, 0.0122, 0.6304], ["Sr", 0.2373, 0.6781, 0.4814], ["O", 0.1872, 0.4536, 0.5144], ["Sr", 0.4277, 0.8162, 0.7366], ["O", 0.9102, 0.5584, 0.4523], ["O", 0.7906, 0.8175, 0.4301], ["O", 0.404, 0.4102, 0.8244], ["O", 0.0273, 0.6493, 0.9522], ["Sr", 0.5009, 0.0007, 0.9651], ["O", 0.7011, 0.2168, 0.6865], ["O", 0.1193, 0.1827, 0.9703], ["O", 0.2991, 0.5993, 0.556], ["O", 0.3056, 0.0396, 0.9451], ["O", 0.1599, 0.4308, 0.7383], ["Sr", 0.2514, 0.2983, 0.6411], ["O", 0.732, 0.5111, 0.6631], ["Sr", 0.7852, 0.4036, 0.4697], ["Sr", 0.8055, 0.4057, 0.7176], ["O", 0.3919, 0.5857, 0.4492], ["Si", 0.8996, 0.7243, 0.833], ["O", 0.0913, 0.2026, 0.6212], ["O", 0.5468, 0.2052, 0.959], ["O", 0.4701, 0.7988, 0.9535], ["O", 0.0347, 0.7336, 0.4969], ["O", 0.3667, 0.378, 0.9787], ["O", 0.7575, 0.1455, 0.8227], ["O", 0.2432, 0.7564, 0.7713], ["Sr", 0.6293, 0.3313, 0.6399], ["Sr", 0.946, 0.8089, 0.9087], ["O", 0.1996, 0.5662, 0.8307], ["O", 0.4085, 0.0277, 0.7335], ["O", 0.9936, 0.9815, 0.4478], ["O", 0.396, 0.264, 0.8769], ["Sr", 0.7812, 0.1156, 0.5361], ["O", 0.2768, 0.39, 0.5784], ["Sr", 0.0297, 0.9182, 0.5176], ["Sr", 0.3229, 0.5243, 0.7024], ["Sr", 0.7533, 0.5013, 0.8225], ["O", 0.5273, 0.4496, 0.8839], ["Sr", 0.2462, 0.1984, 0.8343], ["O", 0.536, 0.3389, 0.5832], ["O", 0.9085, 0.857, 0.9719], ["O", 0.4409, 0.7432, 0.873], ["Sr", 0.3767, 0.9241, 0.8918], ["O", 0.1565, 0.75, 0.6606], ["O", 0.8649, 0.6601, 0.8705], ["Sr", 0.437, 0.5054, 0.6051], ["O", 0.6372, 0.5982, 0.972], ["O", 0.6432, 0.1454, 0.7612], ["Sr", 0.4818, 0.034, 0.7965], ["O", 0.2554, 0.8052, 0.4299], ["O", 0.7868, 0.3251, 0.7816], ["O", 0.6789, 0.552, 0.7393], ["O", 0.6498, 0.1424, 0.4078], ["O", 0.3144, 0.8585, 0.6216], ["Si", 0.4678, 0.3331, 0.7947], ["O", 0.8788, 0.9204, 0.7491], ["O", 0.5899, 0.7678, 0.5099], ["Sr", 0.8848, 0.9828, 0.8093], ["O", 0.2469, 0.5893, 0.9561], ["O", 0.7667, 0.1388, 0.9068], ["O", 0.3437, 0.1826, 0.4877], ["Sr", 0.4999, 0.2178, 0.7166], ["Sr", 0.8957, 0.4912, 0.9105], ["Sr", 0.9963, 0.7604, 0.4346], ["O", 0.0884, 0.4271, 0.9489], ["O", 0.915, 0.6275, 0.8026], ["O", 0.4666, 0.9746, 0.437], ["O", 0.8283, 0.437, 0.6054], ["Si", 0.414, 0.3973, 0.8685], ["O", 0.1119, 0.6041, 0.4127], ["Sr", 0.6334, 0.2581, 0.8783], ["O", 0.8371, 0.6653, 0.6177], ["Si", 0.7651, 0.5479, 0.6228], ["Sr", 0.2645, 0.0003, 0.4561], ["Si", 0.7015, 0.2221, 0.7919], ["O", 0.8651, 0.3459, 0.414], ["O", 0.8461, 0.1377, 0.5954], ["O", 0.5359, 0.8418, 0.7945], ["Si", 0.7136, 0.0125, 0.9117], ["O", 0.0882, 0.5192, 0.5746], ["O", 0.3145, 0.0077, 0.8357], ["Sr", 0.0335, 0.5989, 0.6383], ["Sr", 0.7753, 0.0177, 0.4412], ["Si", 0.0703, 0.4331, 0.7047], ["O", 0.3036, 0.466, 0.8846], ["Sr", 0.2268, 0.3238, 0.4631], ["Sr", 0.916, 0.182, 0.6556], ["O", 0.7869, 0.9149, 0.8928], ["O", 0.7074, 0.0023, 0.9559], ["Sr", 0.1237, 0.2147, 0.7492], ["O", 0.1789, 0.0212, 0.7372], ["Sr", 0.6276, 0.8172, 0.8581], ["Sr", 0.2897, 0.254, 0.9351], ["O", 0.281, 0.9091, 0.6882], ["O", 0.5769, 0.3754, 0.4963], ["Si", 0.1778, 0.4888, 0.8645]]}, "definitions": "The barrier for holes is the channel's valence edge less the insulator's, and that for electrons is the insulator's conduction edge less the channel's. By our own rule, the glass's valence edge passes over one filled level for every 20 anions, which in oxides usually puts it 0.2 to 0.7 eV under the highest, and with nitrogen can put it further. Its conduction edge passes over up to as many empty levels that are spread over fewer than ten atoms.", "run_times": ["r²SCAN and HSE06 on the channel's crystal in our DFT code (8 atoms): 28 s on 16 vCPUs (AMD EPYC).", "melt, quench and vibrations of the glass with PET-MAD, 6 runs (99 atoms): 1,245 to 2,985 s each on 4 vCPUs (AMD EPYC).", "r²SCAN relaxation of the glass in our DFT code, 6 runs (99 atoms): 154 to 745 s each on 16 vCPUs (AMD EPYC, Intel Xeon).", "levels of the glass in our DFT code, once with HSE06 and twice with dielectric-dependent PBE0, 6 runs (99 atoms): 181 to 401 s each on 16 vCPUs (AMD EPYC, Intel Xeon).", "melt and quench of the insulator on the channel with PET-MAD, 10 runs (243 atoms): 553 to 802 s each on 16 vCPUs (Intel Xeon).", "r²SCAN relaxation of the stack in our DFT code, 10 runs (243 atoms): 340 to 906 s each on 16 vCPUs (AMD EPYC, Intel Xeon)."]}